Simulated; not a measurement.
{"material": "amorphous SiO₂/largely crystalline HfO₂ with an oxide layer of 50% La and 50% Tm", "family": "dipole layers between amorphous silica and largely crystalline hafnia", "design": {"dopant": "La", "codopant": "Tm", "share": 50}, "added_cations_1e14_per_cm2": {"La": 3.63, "Tm": 3.63}, "method": "Learned potentials made this structure. NEP89 quenched the two films, and PET-MAD relaxed them, and then, with every mass set to 25 u, melted the middle of the stack at 5000 K, held it at 3200 K for 4.5 ps, cooled it to 1400 K in 9 ps and then to 100 K, and relaxed it. r²SCAN in our DFT code at 500 eV (PAW, Γ point, dipole correction) then relaxed it for up to 12 steps, towards 0.12 eV/Å. Atoms tagged 0 stayed where the potentials put them, and those tagged 2 moved as one body. The undoped stacks' and crystalline oxides' values were calculated beforehand in our DFT code, with the same PAW files. A threshold shift is the vacuum step of a blank, which is the same stack with a layer of HfO₂, less this stack's. The learned potential is poor for open 4f shells, so it melted Lu in place of Tm, and only the DFT relaxation tells the two apart. There Tm is trivalent, with its 4f electrons held in the core, so their levels are left out of the gap.", "check_against_measurements": "This method missed its check: for six elements, differences between mean shifts were 0.32 V off, where 0.25 was allowed and predicting no change gives 0.44. That supports a large change's direction, and not its size. The other quantities are unchecked. No measured shift was compared for Tm.", "limits": "There is no silicon channel, gate metal or fixed charge, and the layer was put at the interface by hand. The potentials have no explicit long-range electrostatics. PET-MAD's energies favour large dipoles more than r²SCAN's do, so it probably exaggerates differences between layers. The slab's free faces can set its gap. The melt's height is fixed by an assumed volume for each oxide, which the added thickness mostly repeats.", "note": "This is one small glass. Its step scatters from glass to glass by 0.6 to 1.2 V, depending on the layer, so only the mean of many is a prediction. A state's shares are as our DFT code divides it among the atoms, and another division would give other shares.", "caution": "Some of these results are doubtful; see the notes after them.", "zero_of_the_shifts": "The blank only adds HfO₂ to HfO₂, which should shift nothing, yet its vacuum step lies 0.26 ± 0.05 V from that of the stack with no layer, for an unknown cause. So the zero of these shifts is unsure by about that much, and those from the blank were mostly more negative than the measured ones.", "threshold_shift_of_all_cells_V": {"mean": -0.441, "standard_error": 0.075, "cells": 128, "mean_from_the_stack_with_no_layer": -0.177}, "r2SCAN": {"vacuum_step_hafnia_less_silica_eV": -0.607, "slab_gap_eV": 4.095, "highest_filled_state_shares": {"Si": 0.0, "O": 0.95, "Hf": 0.04, "La": 0.0, "Tm": 0.0}, "lowest_empty_state_shares": {"Si": 0.04, "O": 0.25, "Hf": 0.0, "La": 0.7, "Tm": 0.0}, "threshold_shift_V": -1.415, "largest_force_left_eV_per_angstrom": 0.292, "dopants": {"La": {"effective_coordination_number": 4.77, "oxygen_bond_angstrom": 2.416, "share_of_its_oxygens_on_Si": 0.65, "share_of_its_oxygens_on_Hf": 0.47}, "Tm": {"effective_coordination_number": 5.4, "oxygen_bond_angstrom": 2.23, "share_of_its_oxygens_on_Si": 0.61, "share_of_its_oxygens_on_Hf": 0.44}}, "Si_O_Si_bridges": 39, "oxygens_on_one_Si": 18, "O_O_bonds": 0}, "structure_from_the_learned_potentials": {"cell_angstrom": [10.5, 10.5, 29.0], "elements": "Si O Si O Si O Si Si O O O Si O Si O O O Si O O O O Si O Si O O O O Si O O O O O O Si Si Si Si Si O O O O O Si O O O O O O O O O Si O O O Si Si O O O Si O Si O O Si Si O O Hf Hf O O Hf O Hf O O O O Hf Hf O Hf O Hf O O Hf O O O O O Hf O Hf O O O O Hf O O O O Hf O O Hf O O Hf Hf O O Hf O Hf Hf O Hf O O O Hf O O O Hf O O O O O O Hf Hf O O O O O O La La Tm Tm La O Tm La O Tm O O O O O", "tags": "01010000111111011111110110011001001011101000011110000010000101001101001012122112212112211222111221112121111122121111221112221212122122122212122211111111111111111111", "positions_angstrom": [[3.743, 9.258, 7.215], [8.505, 4.764, 15.446], [0.996, 9.025, 6.373], [3.419, 1.2, 10.354], [5.669, 6.847, 7.381], [3.729, 0.395, 7.428], [1.188, 6.043, 6.054], [9.689, 3.949, 5.822], [7.47, 8.898, 16.619], [8.437, 7.82, 14.336], [9.774, 3.81, 12.182], [8.702, 1.471, 9.276], [1.56, 7.55, 10.244], [0.657, 3.855, 11.264], [6.398, 7.084, 8.806], [5.759, 0.038, 9.935], [0.39, 4.462, 16.45], [6.39, 5.876, 11.85], [0.301, 4.501, 9.807], [8.526, 0.37, 10.49], [4.948, 5.876, 11.141], [1.716, 4.819, 11.996], [3.985, 4.706, 6.175], [7.73, 2.066, 12.667], [2.329, 9.258, 13.238], [5.349, 4.508, 5.249], [6.988, 3.467, 7.083], [8.585, 2.849, 10.142], [2.007, 0.205, 12.486], [10.188, 5.199, 8.488], [9.614, 4.097, 7.45], [1.114, 2.264, 11.072], [8.946, 6.193, 8.772], [3.477, 3.138, 6.414], [3.261, 9.664, 14.519], [4.702, 2.614, 8.495], [6.037, 1.893, 12.876], [7.185, 9.832, 10.404], [4.944, 1.539, 9.948], [4.295, 1.884, 7.111], [9.354, 3.861, 16.463], [2.595, 9.152, 6.066], [4.532, 5.652, 7.426], [8.241, 4.316, 5.117], [0.747, 9.041, 7.984], [5.575, 2.214, 11.278], [8.754, 8.785, 15.642], [8.025, 8.736, 9.498], [7.077, 9.234, 11.902], [8.18, 1.117, 6.079], [0.695, 7.567, 5.707], [9.844, 1.242, 8.088], [0.072, 10.287, 5.885], [0.232, 5.026, 5.236], [1.355, 10.202, 10.087], [2.716, 5.594, 5.65], [6.854, 4.629, 5.932], [5.634, 1.477, 6.298], [7.288, 1.22, 8.49], [7.16, 4.425, 11.936], [9.772, 1.103, 6.437], [8.281, 3.296, 11.723], [5.046, 8.304, 6.878], [3.22, 8.6, 8.608], [7.602, 6.668, 11.038], [7.824, 7.116, 9.514], [6.85, 6.189, 6.441], [1.708, 8.802, 9.275], [0.929, 5.877, 7.665], [10.278, 2.436, 5.638], [1.989, 0.881, 10.995], [7.044, 1.832, 6.994], [2.469, 5.75, 14.967], [3.1, 3.144, 21.87], [3.146, 10.432, 16.438], [1.851, 6.636, 23.457], [5.954, 4.891, 23.88], [2.04, 0.234, 18.316], [3.329, 9.993, 19.716], [0.705, 4.887, 23.883], [1.852, 3.139, 23.456], [4.647, 1.267, 16.222], [8.349, 3.138, 21.871], [9.338, 2.221, 16.453], [10.07, 8.059, 16.24], [9.763, 8.387, 22.352], [7.101, 3.139, 23.457], [4.531, 6.751, 18.274], [3.016, 3.234, 19.701], [0.707, 8.387, 23.877], [4.514, 8.391, 22.352], [5.628, 10.14, 22.067], [4.371, 4.847, 20.161], [5.605, 4.822, 18.342], [9.124, 1.483, 20.07], [0.707, 1.389, 23.88], [8.348, 6.642, 21.87], [6.941, 10.499, 18.524], [1.866, 4.959, 20.056], [6.057, 8.385, 18.031], [3.148, 4.892, 23.829], [8.29, 6.622, 19.674], [0.377, 6.635, 22.067], [1.923, 8.415, 19.681], [4.392, 8.348, 20.284], [2.095, 8.612, 16.686], [8.49, 10.053, 19.698], [9.614, 8.405, 20.213], [0.379, 3.139, 22.066], [3.098, 10.138, 21.869], [1.869, 6.411, 17.99], [9.764, 4.887, 22.354], [9.94, 10.139, 18.131], [7.012, 5.011, 19.941], [0.491, 1.374, 17.554], [8.915, 10.263, 14.968], [8.398, 1.392, 23.828], [1.85, 10.137, 23.454], [0.612, 8.326, 18.099], [3.941, 1.415, 20.173], [5.278, 5.023, 16.241], [9.764, 1.39, 22.353], [5.956, 1.389, 23.882], [7.1, 6.64, 23.456], [8.144, 3.332, 19.722], [3.149, 8.389, 23.827], [3.084, 6.67, 19.749], [3.148, 1.391, 23.822], [7.148, 8.296, 19.702], [8.395, 4.89, 23.825], [4.514, 4.89, 22.353], [9.881, 6.685, 18.407], [8.399, 8.39, 23.829], [8.348, 10.141, 21.871], [0.482, 4.961, 18.594], [5.628, 3.14, 22.068], [3.099, 6.64, 21.87], [5.957, 8.392, 23.879], [6.699, 3.003, 18.311], [0.375, 10.138, 22.067], [7.026, 6.46, 17.8], [4.516, 1.389, 22.351], [7.102, 10.139, 23.458], [5.628, 6.641, 22.065], [5.376, 2.954, 13.89], [3.858, 3.66, 17.957], [9.598, 4.852, 20.261], [3.436, 8.27, 12.488], [5.265, 7.9, 15.621], [9.226, 9.656, 12.825], [0.359, 6.281, 14.724], [6.819, 6.237, 15.386], [5.358, 8.803, 13.561], [6.917, 1.138, 16.59], [5.817, 0.402, 13.472], [2.957, 6.448, 11.36], [3.762, 3.388, 15.479], [1.765, 1.392, 16.054], [3.456, 6.946, 16.367], [6.178, 6.578, 13.316], [0.898, 8.502, 13.44], [9.072, 4.098, 18.064], [4.387, 9.605, 17.948], [1.149, 2.866, 18.727]]}, "structure_after_r2SCAN": {"cell_angstrom": [10.5, 10.5, 29.0], "elements": "Si O Si O Si O Si Si O O O Si O Si O O O Si O O O O Si O Si O O O O Si O O O O O O Si Si Si Si Si O O O O O Si O O O O O O O O O Si O O O Si Si O O O Si O Si O O Si Si O O Hf Hf O O Hf O Hf O O O O Hf Hf O Hf O Hf O O Hf O O O O O Hf O Hf O O O O Hf O O O O Hf O O Hf O O Hf Hf O O Hf O Hf Hf O Hf O O O Hf O O O Hf O O O O O O Hf Hf O O O O O O La La Tm Tm La O Tm La O Tm O O O O O", "tags": "01010000111111011111110110011001001011101000011110000010000101001101001012122112212112211222111221112121111122121111221112221212122122122212122211111111111111111111", "positions_angstrom": [[3.743, 9.258, 7.215], [8.845, 4.894, 14.907], [0.996, 9.025, 6.373], [3.421, 1.194, 10.215], [5.669, 6.847, 7.381], [3.729, 0.395, 7.428], [1.188, 6.043, 6.054], [9.689, 3.949, 5.822], [7.995, 8.854, 15.948], [9.019, 7.664, 13.778], [9.813, 3.918, 12.104], [8.711, 1.542, 9.241], [1.562, 7.56, 10.321], [0.702, 3.881, 11.219], [6.398, 7.084, 8.806], [5.741, 0.02, 9.826], [0.756, 4.569, 15.854], [6.445, 6.0, 11.727], [0.358, 4.52, 9.771], [8.554, 0.429, 10.417], [4.974, 5.941, 11.098], [1.72, 4.82, 12.022], [3.985, 4.706, 6.175], [7.797, 2.238, 12.562], [2.671, 9.366, 12.964], [5.349, 4.508, 5.249], [6.988, 3.467, 7.083], [8.624, 2.94, 10.047], [2.186, 0.348, 12.431], [10.188, 5.199, 8.488], [9.614, 4.097, 7.45], [1.13, 2.293, 10.993], [8.946, 6.193, 8.772], [3.477, 3.138, 6.414], [3.576, 9.624, 14.297], [4.702, 2.614, 8.495], [6.146, 2.034, 12.717], [7.204, 9.898, 10.281], [4.954, 1.529, 9.861], [4.295, 1.884, 7.111], [9.7, 3.979, 15.902], [2.595, 9.152, 6.066], [4.532, 5.652, 7.426], [8.241, 4.316, 5.117], [0.747, 9.041, 7.984], [5.635, 2.213, 11.141], [9.288, 8.798, 15.0], [8.058, 8.81, 9.348], [7.167, 9.315, 11.763], [8.18, 1.117, 6.079], [0.695, 7.567, 5.707], [9.844, 1.242, 8.088], [0.072, 10.287, 5.885], [0.232, 5.026, 5.236], [1.325, 10.189, 10.136], [2.716, 5.594, 5.65], [6.854, 4.629, 5.932], [5.634, 1.477, 6.298], [7.288, 1.22, 8.49], [7.21, 4.556, 11.738], [9.772, 1.103, 6.437], [8.334, 3.432, 11.614], [5.046, 8.304, 6.878], [3.22, 8.6, 8.608], [7.686, 6.815, 10.975], [7.852, 7.188, 9.436], [6.85, 6.189, 6.441], [1.719, 8.764, 9.294], [0.929, 5.877, 7.665], [10.278, 2.436, 5.638], [2.03, 0.935, 10.926], [7.044, 1.832, 6.994], [2.926, 6.308, 14.093], [3.457, 3.406, 21.284], [3.361, 10.816, 16.031], [2.208, 6.898, 22.87], [6.312, 5.153, 23.294], [2.39, 0.685, 17.91], [3.691, 10.256, 19.165], [1.062, 5.149, 23.296], [2.209, 3.401, 22.87], [4.775, 1.707, 15.833], [8.706, 3.4, 21.284], [9.597, 2.357, 15.883], [10.57, 8.088, 15.685], [10.12, 8.648, 21.766], [7.458, 3.401, 22.87], [4.807, 7.027, 17.666], [3.301, 3.466, 19.164], [1.064, 8.649, 23.29], [4.871, 8.653, 21.766], [5.986, 10.402, 21.48], [4.685, 5.109, 19.607], [5.894, 5.071, 17.821], [9.448, 1.716, 19.413], [1.064, 1.651, 23.293], [8.706, 6.904, 21.283], [7.332, 10.65, 17.721], [2.184, 5.245, 19.496], [6.396, 8.662, 17.345], [3.505, 5.154, 23.242], [8.559, 6.852, 19.124], [0.734, 6.897, 21.48], [2.266, 8.669, 19.125], [4.736, 8.596, 19.713], [2.335, 9.048, 16.384], [8.793, 10.273, 19.073], [9.975, 8.669, 19.604], [0.736, 3.401, 21.48], [3.455, 10.4, 21.282], [2.155, 6.651, 17.366], [10.121, 5.149, 21.767], [10.27, 10.33, 17.563], [7.327, 5.226, 19.42], [0.725, 1.616, 17.122], [9.502, 10.163, 14.158], [8.756, 1.654, 23.242], [2.207, 10.399, 22.867], [0.839, 8.51, 17.65], [4.348, 1.686, 19.626], [5.7, 5.142, 15.755], [10.121, 1.651, 21.766], [6.313, 1.651, 23.295], [7.457, 6.902, 22.869], [8.467, 3.573, 19.157], [3.506, 8.651, 23.24], [3.416, 6.938, 19.162], [3.505, 1.653, 23.235], [7.493, 8.563, 19.085], [8.752, 5.152, 23.238], [4.871, 5.152, 21.767], [10.133, 6.854, 17.867], [8.756, 8.652, 23.242], [8.705, 10.402, 21.285], [0.809, 5.188, 18.043], [5.985, 3.401, 21.482], [3.456, 6.901, 21.283], [6.314, 8.654, 23.293], [6.987, 3.24, 17.772], [0.732, 10.4, 21.48], [7.326, 6.648, 17.323], [4.873, 1.651, 21.764], [7.459, 10.401, 22.871], [5.985, 6.903, 21.479], [5.476, 3.188, 13.587], [4.096, 3.973, 17.44], [9.916, 5.078, 19.684], [3.827, 8.635, 12.065], [5.661, 8.153, 15.355], [9.725, 9.36, 12.124], [0.548, 6.23, 14.092], [7.235, 6.447, 15.07], [5.651, 8.993, 13.294], [7.029, 1.562, 15.966], [6.013, 0.615, 13.481], [3.068, 6.575, 11.722], [3.885, 3.782, 15.066], [1.93, 1.655, 15.575], [3.622, 7.471, 15.802], [6.311, 6.774, 13.142], [1.358, 8.407, 12.991], [9.43, 4.252, 17.489], [4.723, 9.911, 17.394], [1.432, 3.142, 18.248]]}, "notes_on_the_results": {"known_limit": "Where our DFT code holds a lanthanide's 4f shell in the core, it uses pslibrary's PAW files with an added f projector. That projector was set by agreement with VASP, so a repeat in VASP isn't wholly independent. "}, "run_times": ["melt and quench of 2 cells with the learned potential PET-MAD, 64 runs (164 atoms): 2,121 to 5,505 s each on 4 vCPUs (AMD EPYC, Intel Xeon).", "r²SCAN relaxation in our DFT code, 128 runs (164 atoms): 119 to 1,366 s each on 16 vCPUs (AMD EPYC, Intel Xeon).", "HSE06 single point in our DFT code, 4 runs (164 atoms): 464 to 1,400 s each on 16 vCPUs (AMD EPYC, Intel Xeon)."]}